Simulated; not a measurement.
{"formula": "KSrF3", "space_group": "Pnma", "property": "refractive index and optical absorption", "method": {"name": "r²SCAN by independent particles, moved to HSE06's gap, without excitons, local fields, phonons or spin–orbit coupling", "program": "dft", "known_error": "In our tests on 54 crystals with direct gaps over 1.2 eV, it missed the refractive index measured below the gap by 3% on average, while Abbe numbers were about a quarter too high, and absorption near the edge was often only half the measured."}, "notes": ["The onsets rest on HSE06's gap, which is too narrow in such halides, and leave out excitons, which lower a real edge and so take back part of that error. In our tests on five, that gap lay from 1.5 eV under the measured edge of absorption to 0.3 above it.", "The remaining notes are on the crystal's structure and ground state.", "The gap of a halide in r²SCAN is typically 25 to 35% too narrow, by our tests."], "structure": {"cell": {"a": 6.573, "b": 9.043, "c": 6.351}, "sites": [["K", "4c", 0.0546, 0.25, 0.4804], ["Sr", "4a", 0, 0, 0], ["F", "4c", 0.443, 0.25, 0.6203], ["F", "8d", 0.2041, 0.5655, 0.701]], "relaxed_in": "r²SCAN", "starting_structure": "a guess, made by putting other elements into another crystal's structure, and relaxing or resizing it with learned potentials"}, "values": {"refractive_index_at_long_wavelengths": 1.4, "electronic_permittivity": 1.97, "refractive_index_at_589_nm": 1.41, "birefringence_at_long_wavelengths": 0.004, "birefringence_at_589_nm": 0.004, "abbe_number": 99, "onset_of_direct_absorption_at_1_per_μm_eV": 8.51, "onset_above_band_gap_eV": 0.04, "onset_of_direct_absorption_at_10_per_μm_eV": 9.18, "direct_absorption_at_589_nm_per_μm": 0, "efficiency_of_an_ideal_solar_cell_0.5_μm_thick_by_direct_absorption_percent": 0.0}, "ground_state": {"method": "r²SCAN", "program": "dft", "energy_above_hull_meV_per_atom": 63, "magnetic_order": "none"}, "notes_on_the_results": {"notes": ["Every transition is moved up by 1.33 eV, which makes the least direct gap 8.47 eV, as in HSE06. That is also its band gap.", "The transition across r²SCAN's least direct gap, at Γ, is allowed: its Kane energy 2|p|²/m is 1.23 eV, as a mean over polarisations (0.00 along a, 3.7 along b and 0.00 along c). Another strong transition lies only 0.04 eV higher, and isn't counted.", "The polarisations' onsets lie close together: their spread, from where one reaches 1 per μm to where all do, is 0.05 eV.", "Up to 15 eV, the mean ε₂, smoothed by 0.1 eV, has a peak of 2.4 at 12.1 eV."]}, "run_times": {"this_property": ["HSE06 single point with band energies (20 atoms, 18 k-points, bands at 9 k-points): 9 s on 16 vCPUs (AMD EPYC).", "r²SCAN single point with independent-particle optics (20 atoms, 54 k-points, 185 bands, k·p interpolation between the k-points): 1.9 min on 4 vCPUs (Intel Xeon).", "r²SCAN single point with independent-particle optics (20 atoms, 54 k-points, 1 k-point for the optics, 74 empty bands): 36 s on 4 vCPUs (Intel Xeon).", "Together these used 13 vCPU-minutes."]}}